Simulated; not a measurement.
{"formula": "Ba2Ag12Al5", "space_group": "R-3m", "property": "plasma frequency and Fermi velocity", "method": {"name": "r²SCAN", "program": "The DFT code and BoltzTraP2 26.3.1", "known_error": "In our tests on 28 metals, its plasma frequencies missed the measured ones by 13% in the median and were mostly too high, most of all in the magnets Fe and FeSn, at 1.7 and 2.6 times the measured."}, "notes": ["BoltzTraP2 interpolated the bands from 1248 irreducible k-points. The sums over the Fermi surface are at 300 K, without spin–orbit coupling. The plasma frequency is Drude's, unscreened. All electrons are taken to have one mean free path λ, which isn't calculated. Correlations that make electrons heavier are left out."], "structure": {"cell": {"a": 9.656, "c": 14.055}, "sites": [["Ba", "6c", 0, 0, 0.3543], ["Ag", "18f", 0.2916, 0, 0], ["Ag", "18h", 0.1537, 0.8463, 0.183], ["Al", "6c", 0, 0, 0.0945], ["Al", "9d", 0.5, 0, 0.5]], "relaxed_in": "r²SCAN", "starting_structure": "a calculated one from the Alexandria database"}, "values": {"plasma_frequency_eV": 3.86, "rms_fermi_velocity_1e5_m_per_s": 5.78, "resistivity_times_mean_free_path_1e-16_ohm_m2": 21.1, "lowest_plasma_frequency_eV": 3.72, "highest_plasma_frequency_eV": 4.13, "resistivity_times_mean_free_path_along_best_axis_1e-16_ohm_m2": 19.7, "resistivity_times_mean_free_path_along_worst_axis_1e-16_ohm_m2": 21.9}, "ground_state": {"method": "r²SCAN", "program": "dft", "energy_above_hull_meV_per_atom": 40, "magnetic_order": "none"}, "notes_on_the_results": {"notes": ["The plasma frequency is 3.72 eV in the ab plane and 4.13 along c, with a root mean square of 3.86. On their own k-mesh, these sums have 0.34 states per eV and atom at the Fermi level.", "The resistivity times λ is 21.9 × 10⁻¹⁶ Ω m² in the ab plane and 19.7 along c, with a harmonic mean of 21.1."]}, "run_times": {"this_property": ["r²SCAN single point with band energies, 10 runs (19 atoms, 112 k-points): from 10 s (bands at 31 k-points) to 1.8 min (bands at 320 k-points) on 16 vCPUs, summing to 10 min.", "BoltzTraP2, band interpolation and Boltzmann transport, 5 runs (19 atoms, 7 bands): from 4 s (31 irreducible k-points) to 11 s (1,248 irreducible k-points) on 4 vCPUs (Intel Xeon), summing to 33 s.", "Together these used 2.7 vCPU-hours."]}}